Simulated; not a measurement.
{"subject": "A step of wet etching: the Si–N bond of Si(OH)F₂–NHSiH₃, attacked in water by HO₂⁻, keeping its O–O bond, with 3 further water molecules", "context": "The cluster is a free molecule that stands for one site of silicon nitride, with no lattice to hold it. The etchant is met in the SC-1 clean. Clusters and etchants are crossed systematically, so this needn't be a workable etch, and one step's rate isn't a film's etch rate.", "cluster_smiles": "O[Si:1](F)(F)[NH:2][SiH3]", "etchant_smiles": "[O-:3]O", "numbered_atoms": "1 is the centre, 2 leaves it, and 3 or an atom like it attacks. Protons on N, O, S and halogens are free to move, so the names are of the starting forms.", "total_charge": -1, "method": {"search": "A learned potential (OrbMol-v2), with a correction for the solvent that we fitted to DFT, searched at random for the complexes, intermediates and saddles, with protons passing directly or by way of the other molecules. It kept only paths on which the named etchant breaks the named bond, though a water may bind the centre too, and which leave the cluster's other bonds whole. So an attack by another of the molecules, on another bond or on a capping group may be faster. Most of that search ran on a quicker network that we taught to copy the potential, which then refined the lowest. All structures are closed shells, so no path by way of radicals, or of the solid's own electrons and holes, was searched.", "structures_and_vibrations": "B3LYP-D4 in PySCF, in a C-PCM continuum of water with SMD's radii (but at least 2 Å for metals), then converged the lowest candidates, followed each saddle downhill to both its ends by relaxations in short steps, and gave the vibrations, by differences of its forces. Its basis is def2-SVP on H to F, and def2-TZVP on heavier atoms without the main groups' f functions, with diffuse functions on N, chalcogens and halogens. Every structure, vibration and energy here is from DFT or beyond. ", "energies": "Final energies are single points by PySCF, in the def2-TZVPD basis with density fitting, in SMD's continuum of water at 25 °C, with SMD18's radii for Br and I and at least 2 Å for each metal. Elements past Kr have def2's scalar-relativistic core potentials, and there is no other relativity, no spin–orbit coupling and no counterpoise correction. The second continuum is C-PCM, with 1.2 times the van der Waals radii (1.32 Å for H, and at least 2.4 Å for metals) and no surface tensions. The values in a vacuum are on the same structures. There most ions with two or more negative charges don't bind their last electrons, which only the basis holds in. CCSD(T) is a composite estimate of its basis limit in a vacuum, with ωB97M-V's solvation energy added: Hartree–Fock in quadruple zeta, MP2's correlation extrapolated from triple and quadruple zeta (both by PySCF), and Psi4's DLPNO-CCSD(T) less its local MP2 in triple zeta, with its normal cut-offs, but for a tight one on pairs and looser ones on triples. The bases are jun-cc-pV(n+d)Z for H, B to F and Al to Cl, cc-pwCVnZ for the d block, and aug-cc-pwCVnZ less its highest diffuse shell for the heavier p block, with core potentials from Cu on. The d block's outer cores and the heavier p block's d shells are correlated, and other cores are frozen. On 14 small reactions of ours, the local approximation was 0.014 eV (0.6% of their mean size) from canonical CCSD(T) on average, and at most 0.04 eV (3%), and bound every complex a little too weakly.", "charges_and_bond_orders": "Charges, Wiberg's bond orders (both in intrinsic atomic orbitals) and frontier levels are ωB97M-V's in SMD. Atoms are numbered by their lines in that point's own structure, and angles are in degrees.", "free_energies": "A free energy adds to each method's energy the zero-point and thermal terms of a rigid rotor and harmonic oscillator, with Grimme's free-rotor entropy for soft modes, at 1 mol/L. Each state is the lowest arrangement that was found for it, with no symmetry number or entropy of conformers, so values are for one bond. Changes of conformer and of hydrogen bonds, the moves of protons away from an intermediate's centre or within the reactants' and products' complexes, and a metal's uptake of water are all taken to be fast.", "barriers_and_rates": "The barrier is the largest rise in free energy along the path, from the separate reactants, their complex, or any intermediate that is reached before that rise's top. B3LYP-D4, with estimated thermal terms, judges which minima off the path are so reached. But where such a minimum seemed deep enough to raise the barrier, and its way in lay within about 30 kJ/mol of that top, ωB97M-V at 25 °C settles it for all methods. Every method's barrier is along the path that is lowest by ωB97M-V, which needn't be its own lowest. Rates are Eyring's, with no tunnelling or recrossing. The continuum is that of pure water at 25 °C at every temperature, which is a rough stand-in for a hot or concentrated bath, and its own entropy is counted in the energy. Bringing molecules together costs a gas's entropy here, so a barrier from the separate reactants probably grows too fast with temperature, by roughly 15 kJ/mol in 100 K, and these rates give no reliable activation energy."}, "known_errors": "These calculations missed their check against measurements, in every method. On 31 measured rates of molecules in water, ωB97M-V's barriers are 13 kJ/mol (17%) off on average, which is over a hundredfold in rate. It orders 49 of 53 clearly different pairs of molecules' rates rightly, but its differences are about as far off as the measured ones are large. Against 19 etch rates of Si, Ge and their compounds, each taken as one site's barrier, it's 27 kJ/mol (30%) off, and orders only 16 of 21 clear pairs rightly, so it doesn't predict selectivities. Its 22 activation energies are 30 kJ/mol (51%) too low on average. No molecule tested an oxidation, fluoride's attack on Si, or any bond of Si or Ge but Si–O, and nothing tested HfO₂, ZrO₂, a low-k film or any III–V compound but AlN. For Si–N bonds, ωB97M-V's barriers are 38 kJ/mol (40%) too low on average against six etch rates of silicon nitride, and they wrongly make it faster than silica in dilute HF. In our own tests, three new searches in place of the one, with an earlier and less thorough way of following them up, moved 102 barriers by 4 kJ/mol (6%) on average, 13 of them by over 10, and by at most 26. Converging and vibrating the structures again in a triple-zeta basis on every atom moved 21 smaller cases' barriers by 1.2 kJ/mol (1.4%) on average, and by at most 4. The forces leave out the grid's response. Adding it, on a finer grid, moved 34 structures' free energies by 0.3 kJ/mol on average (0.4% of a typical barrier), and by at most 3.", "separate_reactants": {"about": "The zero of every level is the cluster alone at 1 mol/L, and the etchant together with its waters at 1 mol/L, each in the continuum. The etchant's waters are arranged as in a further search, for forms with fewer hydrogen bonds, whose softer vibrations lower the free energy. ", "cluster": {"centre": "Si2", "centre's_charge": 2.03, "centre's_neighbours": [{"atoms": "Si2–N5", "group": "NH(Si), which leaves", "length_ang": 1.676, "bond_order": 0.83, "charge": -1.22, "hydrogen_bonds_accepted": 0}, {"atoms": "Si2–O1", "group": "OH", "length_ang": 1.615, "bond_order": 0.79, "charge": -0.91, "hydrogen_bonds_accepted": 0, "angle_from_the_leaving_atom": 109}, {"atoms": "Si2–F3", "group": "F", "length_ang": 1.608, "bond_order": 0.63, "charge": -0.58, "hydrogen_bonds_accepted": 0, "angle_from_the_leaving_atom": 114}, {"atoms": "Si2–F4", "group": "F", "length_ang": 1.605, "bond_order": 0.64, "charge": -0.58, "hydrogen_bonds_accepted": 0, "angle_from_the_leaving_atom": 110}], "highest_filled_eV": -10.361, "lowest_empty_eV": 0.695, "imaginary_modes_counted_as_real_per_cm": ["20i"]}, "etchant_with_its_waters": {"molecules": "HO₂⁻ + 3 H₂O", "highest_filled_eV": -8.871, "imaginary_modes_counted_as_real_per_cm": ["54i"]}}, "mechanism": "associative: the centre takes a new group, and the bond breaks afterwards", "lowest_path_found": [{"point": "the reactants' complex", "molecules": "Si₂H₄NOF₂⁻ + H₂O₂ + 3 H₂O", "free_energy_at_25_C_kJ_per_mol": {"ωB97M-V": -14.7, "PBE0-D3(BJ)": -18.1, "r²SCAN-D4": -19.0, "LC-ωPBE-D3(BJ)": -11.3, "CCSD(T)": -13.7, "ωB97M-V in C-PCM": -20.0}, "energy_without_thermal_terms_by_ωB97M-V_kJ_per_mol": -92.5, "centre": "Si2", "centre's_charge": 1.96, "centre's_neighbours": [{"atoms": "Si2–N5", "group": "NH(Si), which leaves", "length_ang": 1.701, "bond_order": 0.77, "charge": -1.22, "hydrogen_bonds_accepted": 0}, {"atoms": "Si2–O1", "group": "O", "length_ang": 1.57, "bond_order": 0.98, "charge": -1.05, "hydrogen_bonds_accepted": 3, "angle_from_the_leaving_atom": 114}, {"atoms": "Si2–F3", "group": "F", "length_ang": 1.626, "bond_order": 0.6, "charge": -0.6, "hydrogen_bonds_accepted": 0, "angle_from_the_leaving_atom": 108}, {"atoms": "Si2–F4", "group": "F", "length_ang": 1.626, "bond_order": 0.6, "charge": -0.6, "hydrogen_bonds_accepted": 0, "angle_from_the_leaving_atom": 109}], "imaginary_modes_counted_as_real_per_cm": ["2i"]}, {"point": "saddle 1", "what": "Between the two ends of its descents, Si2–O7 forms.", "unstable_mode_per_cm": "47i", "that_mode_mostly_changes": ["Si2–O7"], "free_energy_at_25_C_kJ_per_mol": {"ωB97M-V": 27.7, "PBE0-D3(BJ)": 27.9, "r²SCAN-D4": 19.9, "LC-ωPBE-D3(BJ)": 33.9, "CCSD(T)": 31.2, "ωB97M-V in C-PCM": 24.2}, "energy_without_thermal_terms_by_ωB97M-V_kJ_per_mol": -47.1, "centre": "Si2", "centre's_charge": 1.99, "centre's_neighbours": [{"atoms": "Si2–N5", "group": "NH(Si), which leaves", "length_ang": 1.686, "bond_order": 0.81, "charge": -1.22, "hydrogen_bonds_accepted": 0}, {"atoms": "Si2–O1", "group": "OH", "length_ang": 1.614, "bond_order": 0.81, "charge": -0.94, "hydrogen_bonds_accepted": 0, "angle_from_the_leaving_atom": 119}, {"atoms": "Si2–F3", "group": "F", "length_ang": 1.614, "bond_order": 0.61, "charge": -0.59, "hydrogen_bonds_accepted": 0, "angle_from_the_leaving_atom": 107}, {"atoms": "Si2–F4", "group": "F", "length_ang": 1.615, "bond_order": 0.61, "charge": -0.58, "hydrogen_bonds_accepted": 0, "angle_from_the_leaving_atom": 112}, {"atoms": "Si2–O7", "group": "O(O)", "length_ang": 2.903, "bond_order": 0.07, "charge": -0.58, "hydrogen_bonds_accepted": 2, "angle_from_the_leaving_atom": 73}]}, {"point": "intermediate 1", "what": "an adduct", "molecules": "Si₂H₆NO₃F₂⁻ + 3 H₂O", "free_energy_at_25_C_kJ_per_mol": {"ωB97M-V": -21.5, "PBE0-D3(BJ)": -16.2, "r²SCAN-D4": -24.2, "LC-ωPBE-D3(BJ)": -16.1, "CCSD(T)": -14.3, "ωB97M-V in C-PCM": -24.2}, "energy_without_thermal_terms_by_ωB97M-V_kJ_per_mol": -113.7, "centre": "Si2", "centre's_charge": 1.9, "centre's_neighbours": [{"atoms": "Si2–N5", "group": "NH(Si), which leaves", "length_ang": 1.748, "bond_order": 0.71, "charge": -1.18, "hydrogen_bonds_accepted": 1}, {"atoms": "Si2–O1", "group": "OH", "length_ang": 1.677, "bond_order": 0.71, "charge": -0.92, "hydrogen_bonds_accepted": 0, "angle_from_the_leaving_atom": 122}, {"atoms": "Si2–F3", "group": "F", "length_ang": 1.698, "bond_order": 0.49, "charge": -0.64, "hydrogen_bonds_accepted": 0, "angle_from_the_leaving_atom": 90}, {"atoms": "Si2–F4", "group": "F", "length_ang": 1.719, "bond_order": 0.48, "charge": -0.66, "hydrogen_bonds_accepted": 0, "angle_from_the_leaving_atom": 91}, {"atoms": "Si2–O7", "group": "O(O)", "length_ang": 1.734, "bond_order": 0.6, "charge": -0.54, "hydrogen_bonds_accepted": 1, "angle_from_the_leaving_atom": 120}]}, {"point": "saddle 2", "what": "Between the two ends of its descents, H17 moves from O8 to N5.", "unstable_mode_per_cm": "965i", "that_mode_mostly_changes": ["O8–H17", "N5–H17"], "free_energy_at_25_C_kJ_per_mol": {"ωB97M-V": 12.0, "PBE0-D3(BJ)": 6.9, "r²SCAN-D4": -1.5, "LC-ωPBE-D3(BJ)": 10.6, "CCSD(T)": 14.6, "ωB97M-V in C-PCM": 8.7}, "energy_without_thermal_terms_by_ωB97M-V_kJ_per_mol": -60.0, "note": "By ωB97M-V, with the thermal terms, it lies under a neighbouring minimum, and so is no barrier from that side.", "centre": "Si2", "centre's_charge": 1.92, "centre's_neighbours": [{"atoms": "Si2–N5", "group": "NH₂(Si), which leaves", "length_ang": 1.877, "bond_order": 0.52, "charge": -1.08, "hydrogen_bonds_accepted": 0}, {"atoms": "Si2–O1", "group": "OH", "length_ang": 1.674, "bond_order": 0.7, "charge": -0.89, "hydrogen_bonds_accepted": 1, "angle_from_the_leaving_atom": 91}, {"atoms": "Si2–F3", "group": "F", "length_ang": 1.648, "bond_order": 0.57, "charge": -0.59, "hydrogen_bonds_accepted": 0, "angle_from_the_leaving_atom": 91}, {"atoms": "Si2–F4", "group": "F", "length_ang": 1.694, "bond_order": 0.52, "charge": -0.64, "hydrogen_bonds_accepted": 0, "angle_from_the_leaving_atom": 176}, {"atoms": "Si2–O7", "group": "O(O)", "length_ang": 1.711, "bond_order": 0.67, "charge": -0.59, "hydrogen_bonds_accepted": 0, "angle_from_the_leaving_atom": 90}], "other_changing_bonds": [{"atoms": "N5–H17", "length_ang": 1.268, "bond_order": 0.44}, {"atoms": "O8–H17", "length_ang": 1.227, "bond_order": 0.41}], "other_imaginary_modes_counted_as_real_per_cm": ["9i"]}, {"point": "intermediate 2", "what": "an adduct", "molecules": "Si₂H₆NO₃F₂⁻ + 3 H₂O", "free_energy_at_25_C_kJ_per_mol": {"ωB97M-V": 15.7, "PBE0-D3(BJ)": 14.1, "r²SCAN-D4": 7.1, "LC-ωPBE-D3(BJ)": 16.3, "CCSD(T)": 19.3, "ωB97M-V in C-PCM": 16.1}, "energy_without_thermal_terms_by_ωB97M-V_kJ_per_mol": -67.7, "centre": "Si2", "centre's_charge": 1.93, "centre's_neighbours": [{"atoms": "Si2–N5", "group": "NH₂(Si), which leaves", "length_ang": 1.941, "bond_order": 0.45, "charge": -0.98, "hydrogen_bonds_accepted": 0}, {"atoms": "Si2–O1", "group": "OH", "length_ang": 1.67, "bond_order": 0.7, "charge": -0.9, "hydrogen_bonds_accepted": 1, "angle_from_the_leaving_atom": 88}, {"atoms": "Si2–F3", "group": "F", "length_ang": 1.685, "bond_order": 0.53, "charge": -0.63, "hydrogen_bonds_accepted": 0, "angle_from_the_leaving_atom": 179}, {"atoms": "Si2–F4", "group": "F", "length_ang": 1.644, "bond_order": 0.57, "charge": -0.59, "hydrogen_bonds_accepted": 0, "angle_from_the_leaving_atom": 89}, {"atoms": "Si2–O7", "group": "O(O)", "length_ang": 1.682, "bond_order": 0.72, "charge": -0.61, "hydrogen_bonds_accepted": 0, "angle_from_the_leaving_atom": 91}]}, {"point": "saddle 3", "what": "Between the two ends of its descents, H12 moves from O1 to O9.", "unstable_mode_per_cm": "644i", "that_mode_mostly_changes": ["O9–H12", "O1–H12"], "free_energy_at_25_C_kJ_per_mol": {"ωB97M-V": 24.5, "PBE0-D3(BJ)": 22.2, "r²SCAN-D4": 12.1, "LC-ωPBE-D3(BJ)": 25.3, "CCSD(T)": 34.7, "ωB97M-V in C-PCM": 19.1}, "energy_without_thermal_terms_by_ωB97M-V_kJ_per_mol": -44.7, "centre": "Si2", "centre's_charge": 1.92, "centre's_neighbours": [{"atoms": "Si2–N5", "group": "NH₂(Si), which leaves", "length_ang": 2.036, "bond_order": 0.37, "charge": -0.94, "hydrogen_bonds_accepted": 0}, {"atoms": "Si2–O1", "group": "OH", "length_ang": 1.608, "bond_order": 0.85, "charge": -1.05, "hydrogen_bonds_accepted": 0, "angle_from_the_leaving_atom": 90}, {"atoms": "Si2–F3", "group": "F", "length_ang": 1.645, "bond_order": 0.58, "charge": -0.61, "hydrogen_bonds_accepted": 0, "angle_from_the_leaving_atom": 85}, {"atoms": "Si2–F4", "group": "F", "length_ang": 1.674, "bond_order": 0.55, "charge": -0.63, "hydrogen_bonds_accepted": 0, "angle_from_the_leaving_atom": 171}, {"atoms": "Si2–O8", "group": "O(O)", "length_ang": 1.711, "bond_order": 0.63, "charge": -0.56, "hydrogen_bonds_accepted": 0, "angle_from_the_leaving_atom": 79}], "other_changing_bonds": [{"atoms": "O1–H12", "length_ang": 1.166, "bond_order": 0.46}, {"atoms": "O9–H12", "length_ang": 1.259, "bond_order": 0.39}], "other_imaginary_modes_counted_as_real_per_cm": ["39i"]}, {"point": "intermediate 3", "what": "an adduct", "molecules": "Si₂H₆NO₃F₂⁻ + 3 H₂O", "free_energy_at_25_C_kJ_per_mol": {"ωB97M-V": 21.6, "PBE0-D3(BJ)": 24.2, "r²SCAN-D4": 15.1, "LC-ωPBE-D3(BJ)": 24.8, "CCSD(T)": 30.2, "ωB97M-V in C-PCM": 18.9}, "energy_without_thermal_terms_by_ωB97M-V_kJ_per_mol": -67.2, "centre": "Si2", "centre's_charge": 1.9, "centre's_neighbours": [{"atoms": "Si2–N5", "group": "NH₂(Si), which leaves", "length_ang": 2.061, "bond_order": 0.36, "charge": -0.94, "hydrogen_bonds_accepted": 0}, {"atoms": "Si2–O1", "group": "O", "length_ang": 1.589, "bond_order": 0.93, "charge": -1.09, "hydrogen_bonds_accepted": 2, "angle_from_the_leaving_atom": 93}, {"atoms": "Si2–F3", "group": "F", "length_ang": 1.698, "bond_order": 0.51, "charge": -0.64, "hydrogen_bonds_accepted": 0, "angle_from_the_leaving_atom": 166}, {"atoms": "Si2–F4", "group": "F", "length_ang": 1.656, "bond_order": 0.56, "charge": -0.61, "hydrogen_bonds_accepted": 0, "angle_from_the_leaving_atom": 82}, {"atoms": "Si2–O8", "group": "O(O)", "length_ang": 1.718, "bond_order": 0.63, "charge": -0.57, "hydrogen_bonds_accepted": 0, "angle_from_the_leaving_atom": 89}]}, {"point": "saddle 4", "what": "Between the two ends of its descents, Si2–N5 breaks.", "unstable_mode_per_cm": "184i", "that_mode_mostly_changes": ["Si2–N5"], "free_energy_at_25_C_kJ_per_mol": {"ωB97M-V": 14.3, "PBE0-D3(BJ)": 19.6, "r²SCAN-D4": 9.4, "LC-ωPBE-D3(BJ)": 21.0, "CCSD(T)": 19.8, "ωB97M-V in C-PCM": 13.7}, "energy_without_thermal_terms_by_ωB97M-V_kJ_per_mol": -64.4, "note": "By ωB97M-V, with the thermal terms, it lies under a neighbouring minimum, and so is no barrier from that side.", "centre": "Si2", "centre's_charge": 1.93, "centre's_neighbours": [{"atoms": "Si2–N5", "group": "NH₂(Si), which leaves", "length_ang": 2.325, "bond_order": 0.24, "charge": -0.96, "hydrogen_bonds_accepted": 0}, {"atoms": "Si2–O1", "group": "O", "length_ang": 1.581, "bond_order": 0.94, "charge": -1.05, "hydrogen_bonds_accepted": 3, "angle_from_the_leaving_atom": 88}, {"atoms": "Si2–F3", "group": "F", "length_ang": 1.628, "bond_order": 0.6, "charge": -0.59, "hydrogen_bonds_accepted": 0, "angle_from_the_leaving_atom": 79}, {"atoms": "Si2–F4", "group": "F", "length_ang": 1.627, "bond_order": 0.59, "charge": -0.59, "hydrogen_bonds_accepted": 0, "angle_from_the_leaving_atom": 80}, {"atoms": "Si2–O8", "group": "O(O)", "length_ang": 1.736, "bond_order": 0.59, "charge": -0.58, "hydrogen_bonds_accepted": 0, "angle_from_the_leaving_atom": 166}]}, {"point": "the products' complex", "molecules": "SiH₃O₄F₂⁻ + SiH₅N + 2 H₂O", "free_energy_at_25_C_kJ_per_mol": {"ωB97M-V": -46.3, "PBE0-D3(BJ)": -39.5, "r²SCAN-D4": -50.6, "LC-ωPBE-D3(BJ)": -39.5, "CCSD(T)": -40.4, "ωB97M-V in C-PCM": -48.4}, "energy_without_thermal_terms_by_ωB97M-V_kJ_per_mol": -135.8, "centre": "Si2", "centre's_charge": 1.94, "centre's_neighbours": [{"atoms": "Si2–N5", "group": "NH₂(Si), which leaves", "length_ang": 3.903, "bond_order": 0, "charge": -1.0, "hydrogen_bonds_accepted": 1}, {"atoms": "Si2–O1", "group": "OH", "length_ang": 1.673, "bond_order": 0.71, "charge": -0.92, "hydrogen_bonds_accepted": 0}, {"atoms": "Si2–F3", "group": "F", "length_ang": 1.694, "bond_order": 0.49, "charge": -0.65, "hydrogen_bonds_accepted": 0}, {"atoms": "Si2–F4", "group": "F", "length_ang": 1.704, "bond_order": 0.51, "charge": -0.64, "hydrogen_bonds_accepted": 0}, {"atoms": "Si2–O8", "group": "O(O)", "length_ang": 1.727, "bond_order": 0.61, "charge": -0.54, "hydrogen_bonds_accepted": 1}, {"atoms": "Si2–O9", "group": "OH", "length_ang": 1.684, "bond_order": 0.67, "charge": -0.89, "hydrogen_bonds_accepted": 1}]}], "barrier": {"at_25_C_kJ_per_mol": {"ωB97M-V": 46.0, "PBE0-D3(BJ)": 46.0, "r²SCAN-D4": 39.3, "LC-ωPBE-D3(BJ)": 45.3, "CCSD(T)": 49.0, "ωB97M-V in C-PCM": 44.3}, "range_over_the_methods_kJ_per_mol": 9.7, "that_range_as_percent_of_ωB97M-V's_barrier": 21, "by_ωB97M-V_it_runs": "from intermediate 1 to saddle 3", "its_parts_by_ωB97M-V_kJ_per_mol": {"energy_in_a_vacuum": 109.7, "the_continuum": -40.8, "zero_point_energy": -16.4, "thermal_enthalpy": 0.9, "minus_T_times_entropy": -7.4}, "the_same_rise_by_the_structures'_B3LYP-D4_kJ_per_mol": 37.7}, "rates": [{"celsius": 25, "barrier_by_ωB97M-V_kJ_per_mol": 46.0, "log10_of_the_rate_per_second_with_1_mol_per_L_of_etchant": {"ωB97M-V": 4.7, "PBE0-D3(BJ)": 4.7, "r²SCAN-D4": 5.9, "LC-ωPBE-D3(BJ)": 4.9, "CCSD(T)": 4.2, "ωB97M-V in C-PCM": 5.0}}, {"celsius": 80, "barrier_by_ωB97M-V_kJ_per_mol": 45.3, "log10_of_the_rate_per_second_with_1_mol_per_L_of_etchant": {"ωB97M-V": 6.2, "PBE0-D3(BJ)": 6.0, "r²SCAN-D4": 7.0, "LC-ωPBE-D3(BJ)": 6.1, "CCSD(T)": 5.6, "ωB97M-V in C-PCM": 6.2}}], "other_minima": [{"point": "intermediate 4", "what": "an adduct", "molecules": "Si₂H₆NO₂F₂⁻ + H₂O₂ + 2 H₂O", "free_energy_at_25_C_kJ_per_mol": {"ωB97M-V": -35.3, "PBE0-D3(BJ)": -30.0, "r²SCAN-D4": -34.7, "LC-ωPBE-D3(BJ)": -30.2, "CCSD(T)": -31.5, "ωB97M-V in C-PCM": -43.1}, "energy_without_thermal_terms_by_ωB97M-V_kJ_per_mol": -125.2, "centre": "Si2", "centre's_charge": 1.91, "centre's_neighbours": [{"atoms": "Si2–N5", "group": "NH(Si), which leaves", "length_ang": 1.729, "bond_order": 0.75, "charge": -1.2, "hydrogen_bonds_accepted": 0}, {"atoms": "Si2–O1", "group": "OH", "length_ang": 1.691, "bond_order": 0.66, "charge": -0.87, "hydrogen_bonds_accepted": 1, "angle_from_the_leaving_atom": 122}, {"atoms": "Si2–F3", "group": "F", "length_ang": 1.729, "bond_order": 0.48, "charge": -0.66, "hydrogen_bonds_accepted": 0, "angle_from_the_leaving_atom": 92}, {"atoms": "Si2–F4", "group": "F", "length_ang": 1.735, "bond_order": 0.44, "charge": -0.62, "hydrogen_bonds_accepted": 1, "angle_from_the_leaving_atom": 89}, {"atoms": "Si2–O9", "group": "OH", "length_ang": 1.691, "bond_order": 0.67, "charge": -0.88, "hydrogen_bonds_accepted": 1, "angle_from_the_leaving_atom": 122}]}], "ways_into_side_wells": [{"from": "the reactants' complex", "to": "an adduct", "point": "saddle 5", "what": "Between the two ends of its descents, Si2–O10 forms.", "unstable_mode_per_cm": "125i", "that_mode_mostly_changes": ["Si2–O10"], "free_energy_at_25_C_kJ_per_mol": {"ωB97M-V": 32.8, "PBE0-D3(BJ)": 35.1, "r²SCAN-D4": 27.5, "LC-ωPBE-D3(BJ)": 40.2, "CCSD(T)": 41.6, "ωB97M-V in C-PCM": 24.2}, "energy_without_thermal_terms_by_ωB97M-V_kJ_per_mol": -51.2, "centre": "Si2", "centre's_charge": 1.94, "centre's_neighbours": [{"atoms": "Si2–N5", "group": "NH(Si), which leaves", "length_ang": 1.707, "bond_order": 0.78, "charge": -1.2, "hydrogen_bonds_accepted": 0}, {"atoms": "Si2–O1", "group": "OH", "length_ang": 1.611, "bond_order": 0.84, "charge": -0.97, "hydrogen_bonds_accepted": 0, "angle_from_the_leaving_atom": 125}, {"atoms": "Si2–F3", "group": "F", "length_ang": 1.627, "bond_order": 0.59, "charge": -0.6, "hydrogen_bonds_accepted": 0, "angle_from_the_leaving_atom": 116}, {"atoms": "Si2–F4", "group": "F", "length_ang": 1.654, "bond_order": 0.56, "charge": -0.63, "hydrogen_bonds_accepted": 0, "angle_from_the_leaving_atom": 98}, {"atoms": "Si2–O10", "group": "OH₂", "length_ang": 2.321, "bond_order": 0.19, "charge": -0.74, "hydrogen_bonds_accepted": 0, "angle_from_the_leaving_atom": 80}]}, {"from": "an adduct", "to": "intermediate 4", "point": "saddle 6", "what": "Between the two ends of its descents, H21 moves from O10 to O7 and H23 moves from O11 to O10.", "unstable_mode_per_cm": "918i", "that_mode_mostly_changes": ["O7–H21", "O10–H21", "O10–H23"], "free_energy_at_25_C_kJ_per_mol": {"ωB97M-V": 23.5, "PBE0-D3(BJ)": 20.0, "r²SCAN-D4": 7.4, "LC-ωPBE-D3(BJ)": 24.4, "CCSD(T)": 33.3, "ωB97M-V in C-PCM": 17.4}, "energy_without_thermal_terms_by_ωB97M-V_kJ_per_mol": -50.4, "centre": "Si2", "centre's_charge": 1.91, "centre's_neighbours": [{"atoms": "Si2–N5", "group": "NH(Si), which leaves", "length_ang": 1.725, "bond_order": 0.76, "charge": -1.2, "hydrogen_bonds_accepted": 0}, {"atoms": "Si2–O1", "group": "OH", "length_ang": 1.662, "bond_order": 0.73, "charge": -0.94, "hydrogen_bonds_accepted": 0, "angle_from_the_leaving_atom": 124}, {"atoms": "Si2–F3", "group": "F", "length_ang": 1.652, "bond_order": 0.57, "charge": -0.61, "hydrogen_bonds_accepted": 0, "angle_from_the_leaving_atom": 122}, {"atoms": "Si2–F4", "group": "F", "length_ang": 1.712, "bond_order": 0.48, "charge": -0.64, "hydrogen_bonds_accepted": 0, "angle_from_the_leaving_atom": 90}, {"atoms": "Si2–O11", "group": "OH₂", "length_ang": 1.848, "bond_order": 0.45, "charge": -0.77, "hydrogen_bonds_accepted": 0, "angle_from_the_leaving_atom": 89}], "other_changing_bonds": [{"atoms": "O7–H21", "length_ang": 1.231, "bond_order": 0.41}, {"atoms": "O10–H21", "length_ang": 1.195, "bond_order": 0.45}, {"atoms": "O10–H23", "length_ang": 1.327, "bond_order": 0.33}, {"atoms": "O11–H23", "length_ang": 1.117, "bond_order": 0.52}]}, {"from": "the reactants' complex", "to": "intermediate 4", "point": "saddle 7", "what": "Between the two ends of its descents, Si2–O10 forms, H17 moves from O8 to O1 and H21 moves from O10 to O8.", "unstable_mode_per_cm": "156i", "that_mode_mostly_changes": ["Si2–O10"], "free_energy_at_25_C_kJ_per_mol": {"ωB97M-V": 30.8, "PBE0-D3(BJ)": 31.9, "r²SCAN-D4": 25.3, "LC-ωPBE-D3(BJ)": 35.9, "CCSD(T)": 36.6, "ωB97M-V in C-PCM": 27.0}, "energy_without_thermal_terms_by_ωB97M-V_kJ_per_mol": -46.2, "centre": "Si2", "centre's_charge": 1.94, "centre's_neighbours": [{"atoms": "Si2–N5", "group": "NH(Si), which leaves", "length_ang": 1.703, "bond_order": 0.79, "charge": -1.2, "hydrogen_bonds_accepted": 0}, {"atoms": "Si2–O1", "group": "OH", "length_ang": 1.625, "bond_order": 0.8, "charge": -0.94, "hydrogen_bonds_accepted": 0, "angle_from_the_leaving_atom": 125}, {"atoms": "Si2–F3", "group": "F", "length_ang": 1.626, "bond_order": 0.6, "charge": -0.59, "hydrogen_bonds_accepted": 0, "angle_from_the_leaving_atom": 117}, {"atoms": "Si2–F4", "group": "F", "length_ang": 1.655, "bond_order": 0.55, "charge": -0.62, "hydrogen_bonds_accepted": 0, "angle_from_the_leaving_atom": 97}, {"atoms": "Si2–O10", "group": "OH₂", "length_ang": 2.263, "bond_order": 0.23, "charge": -0.73, "hydrogen_bonds_accepted": 1, "angle_from_the_leaving_atom": 83}], "other_changing_bonds": [{"atoms": "O8–H21", "length_ang": 1.523, "bond_order": 0.2}, {"atoms": "O10–H21", "length_ang": 1.031, "bond_order": 0.65}]}], "net_reaction": {"about": "That bond's reaction with the neutral reagent, between separate molecules in the continuum with no explicit water, each at 1 mol/L but for water, which is pure. Against eight measured equilibria, ωB97M-V's net reactions are 28 kJ/mol (109%) too favourable for the four in which HF replaces a borate's OH, and 6 (47%) off on average for the rest.", "smiles": "OO + O[Si](F)(F)N[SiH3] >> N[SiH3] + OO[Si](O)(F)F", "free_energy_at_25_C_kJ_per_mol": {"ωB97M-V": 2.9, "PBE0-D3(BJ)": 6.2, "r²SCAN-D4": -3.3, "LC-ωPBE-D3(BJ)": 9.9, "CCSD(T)": 1.5, "ωB97M-V in C-PCM": -2.5}, "energy_without_thermal_terms_by_ωB97M-V_kJ_per_mol": 5.7}, "other_saddles_or_held_points": {"about": "These are the structures' own B3LYP-D4 energies, with no thermal terms, above the reactants' complex. None is on the paths above.", "list": [{"between": ["the products' complex", "an adduct"], "is_a_saddle": true, "energy_kJ_per_mol": 25.8, "changing_bonds_ang": ["Si–N 2.94"]}, {"between": ["intermediate 4", "an adduct"], "is_a_saddle": true, "energy_kJ_per_mol": 35.8, "changing_bonds_ang": ["N–H 1.33", "O–H 1.20"]}, {"between": ["the products' complex", "an adduct"], "is_a_saddle": true, "energy_kJ_per_mol": 37.7, "changing_bonds_ang": ["Si–N 2.74"]}, {"between": ["an adduct", "an adduct"], "is_a_saddle": true, "energy_kJ_per_mol": 51.9, "changing_bonds_ang": ["Si–O 2.76"]}, {"between": ["intermediate 2", "an adduct"], "is_a_saddle": true, "energy_kJ_per_mol": 57.8, "changing_bonds_ang": ["Si–O 2.35"]}]}, "starts_in_the_search": 23043, "doubts": ["Some of these results are doubtful; see the notes after them."], "series": ["Si–NHSiH₃, with OH or F on the centre, in which what changes is the number of F groups on the centre", "Si(OH)F₂–NHSiH₃ with each etchant"], "structures_ang": {"the separate cluster": ["O -0.870 -0.679 1.599", "Si -1.295 -0.298 0.088", "F -2.300 0.957 0.136", "F -2.203 -1.433 -0.591", "N 0.084 -0.042 -0.831", "Si 1.683 0.453 -0.330", "H -1.481 -0.571 2.345", "H -0.021 -0.196 -1.838", "H 2.556 -0.709 -0.029", "H 2.287 1.232 -1.436", "H 1.558 1.286 0.887"], "the reactants' complex": ["O -0.724 -0.467 0.432", "Si -0.399 -1.508 1.562", "F -1.056 -2.968 1.278", "F -1.128 -1.149 2.971", "N 1.265 -1.715 1.848", "Si 2.586 -0.860 1.116", "O -0.285 2.551 -2.264", "O -1.283 1.590 -2.672", "O -0.067 -0.722 -2.123", "O -0.067 2.101 0.366", "O -3.025 0.624 -0.546", "H -0.303 1.132 0.449", "H 1.529 -2.379 2.578", "H 2.693 0.546 1.585", "H 3.835 -1.573 1.477", "H 2.441 -0.826 -0.360", "H -0.798 0.717 -2.579", "H -0.271 -0.682 -1.143", "H 0.899 -0.670 -2.177", "H -0.238 2.425 -1.270", "H -0.749 2.568 0.872", "H -2.262 0.165 -0.116", "H -2.594 1.100 -1.282"], "saddle 1": ["O 0.176 0.598 -2.341", "Si -1.183 0.564 -1.471", "F -2.341 0.203 -2.535", "F -1.598 2.062 -1.035", "N -1.327 -0.537 -0.201", "Si -2.397 -1.858 0.127", "O 0.998 1.117 0.364", "O 2.038 0.596 -0.534", "O 0.920 3.679 -0.171", "O 2.032 -1.975 0.496", "O 1.187 -0.325 2.522", "H 1.017 0.586 -1.789", "H -0.567 -0.392 0.471", "H -1.728 -3.173 -0.056", "H -3.553 -1.777 -0.795", "H -2.873 -1.789 1.532", "H 2.105 -0.355 -0.261", "H 0.098 3.776 -0.673", "H 0.963 2.691 0.036", "H 1.721 -1.559 1.337", "H 1.258 -2.445 0.150", "H 1.144 0.323 1.741", "H 1.908 -0.011 3.087"], "intermediate 1": ["O 2.495 -1.861 -0.685", "Si 1.097 -1.012 -0.315", "F 1.757 0.378 -1.034", "F 0.351 -2.408 0.356", "N 0.906 -0.143 1.191", "Si 1.681 1.360 1.575", "O -0.211 -1.096 -1.450", "O -0.284 -0.165 -2.548", "O -1.928 0.723 1.003", "O -1.218 2.039 -1.297", "O -2.777 -1.404 -0.581", "H 2.457 -2.791 -0.420", "H 0.671 -0.725 1.995", "H 1.101 2.495 0.815", "H 1.450 1.612 3.022", "H 3.150 1.362 1.347", "H -0.614 0.670 -2.111", "H -2.359 -0.040 0.554", "H -1.003 0.417 1.137", "H -1.523 1.648 -0.438", "H -0.470 2.605 -1.054", "H -2.883 -2.259 -0.138", "H -1.849 -1.404 -0.922"], "saddle 2": ["O -2.020 0.627 -1.250", "Si -0.717 1.311 -0.452", "F -1.022 2.358 0.783", "F -0.645 2.609 -1.538", "N -0.668 -0.130 0.749", "Si -0.997 0.037 2.470", "O 0.918 1.029 -0.867", "O 1.557 -0.083 -0.175", "O 1.247 -1.984 -2.071", "O -1.555 -2.048 -2.159", "O 3.045 1.208 1.700", "H -2.315 1.127 -2.026", "H -1.159 -0.942 0.362", "H 0.033 0.911 3.071", "H -2.348 0.591 2.730", "H -0.917 -1.313 3.080", "H 0.553 -0.345 0.479", "H 1.432 -1.318 -1.354", "H 1.630 -2.813 -1.747", "H -0.571 -2.054 -2.131", "H -1.794 -1.142 -1.878", "H 2.536 0.734 0.993", "H 3.779 1.632 1.232"], "intermediate 2": ["O 2.071 -0.164 1.156", "Si 0.503 -0.734 1.229", "F 0.543 -0.890 2.906", "F 0.287 -2.355 1.055", "N 0.427 -0.562 -0.703", "Si 0.427 -2.007 -1.760", "O -0.867 0.225 1.407", "O -1.574 0.718 0.225", "O 2.283 2.432 -0.075", "O -3.322 -1.215 -0.239", "O -0.424 3.034 -0.184", "H 2.510 -0.101 2.019", "H 1.154 0.096 -1.007", "H 1.627 -2.816 -1.465", "H -0.821 -2.754 -1.523", "H 0.478 -1.524 -3.159", "H -0.481 -0.013 -0.768", "H -0.685 3.624 0.538", "H -4.170 -0.926 0.126", "H 1.324 2.662 -0.103", "H 2.307 1.567 0.378", "H -0.906 2.163 -0.004", "H -2.690 -0.458 -0.051"], "saddle 3": ["O 1.479 -0.141 -0.128", "Si 0.780 -0.458 -1.541", "F 1.699 -1.155 -2.714", "F 0.930 1.046 -2.261", "N 0.421 -2.371 -0.941", "Si -0.898 -2.572 0.267", "O -1.660 0.639 -2.098", "O -0.920 -0.541 -1.721", "O 0.975 1.959 0.967", "O 1.036 1.778 3.621", "O -1.542 1.952 0.219", "H 1.283 0.894 0.370", "H 1.318 -2.702 -0.567", "H -0.538 -3.726 1.126", "H -1.007 -1.358 1.094", "H -2.144 -2.867 -0.465", "H 0.239 -2.959 -1.763", "H 1.495 2.684 0.594", "H -1.863 2.863 0.155", "H 1.015 1.867 2.622", "H 0.131 1.971 3.904", "H -0.574 2.025 0.508", "H -1.658 1.172 -1.248"], "intermediate 3": ["O 0.458 -0.205 1.481", "Si -1.088 0.118 1.308", "F -1.774 -1.072 2.307", "F -1.793 1.280 2.253", "N -0.714 1.731 0.083", "Si 0.347 1.540 -1.352", "O -1.750 -0.217 -1.300", "O -2.055 -0.571 0.067", "O 1.373 -2.251 0.163", "O 2.300 1.621 1.839", "O -0.366 -2.402 -1.903", "H 0.277 -2.411 -1.141", "H 1.021 -1.471 0.710", "H 0.986 0.217 -1.414", "H 1.415 2.562 -1.201", "H -0.421 1.846 -2.577", "H -0.312 2.425 0.721", "H 1.599 0.913 1.681", "H 1.344 -3.016 0.756", "H -1.618 2.125 -0.203", "H 2.943 1.500 1.126", "H -1.280 -1.051 -1.604", "H -0.893 -3.209 -1.799"], "saddle 4": ["O -0.196 0.060 0.565", "Si 1.367 0.166 0.357", "F 2.300 -1.152 0.564", "F 2.034 1.285 -0.618", "N 1.078 -0.888 -1.695", "Si -0.082 -0.152 -2.805", "O 1.711 0.305 2.966", "O 1.958 1.038 1.736", "O -1.483 -2.244 0.222", "O -0.974 0.696 3.002", "O -1.851 2.031 -0.239", "H -1.476 -2.665 1.093", "H 0.806 -1.841 -1.437", "H 0.182 1.301 -2.871", "H 0.045 -0.723 -4.171", "H -1.441 -0.419 -2.293", "H 2.019 -0.958 -2.094", "H 0.760 0.523 3.159", "H -0.996 -1.381 0.354", "H -1.264 1.620 3.003", "H -0.785 0.480 2.039", "H -2.473 1.628 -0.861", "H -1.240 1.291 0.022"], "the products' complex": ["O -2.359 2.576 0.963", "Si -1.429 1.332 0.341", "F -2.798 0.710 -0.439", "F -0.039 1.887 1.154", "N 1.678 -1.029 0.288", "Si 2.883 0.233 0.200", "O -0.345 -0.524 2.063", "O -1.395 -0.205 1.128", "O -0.667 1.480 -1.153", "O -1.665 -2.456 -0.408", "O -0.179 -1.047 -2.340", "H -1.859 3.186 1.524", "H 2.023 -1.936 0.609", "H 3.179 0.716 1.570", "H 2.331 1.332 -0.623", "H 4.162 -0.219 -0.412", "H -1.659 -1.658 0.174", "H 0.225 1.851 -1.091", "H 1.163 -1.179 -0.588", "H -2.596 -2.590 -0.638", "H 0.437 -0.703 1.448", "H -0.729 -1.616 -1.758", "H -0.363 -0.141 -2.013"], "intermediate 4": ["O -1.107 0.871 -1.075", "Si 0.279 1.207 -0.167", "F -0.087 2.897 -0.189", "F 0.607 -0.497 -0.134", "N 1.817 1.472 -0.911", "Si 3.000 0.293 -1.339", "O -2.975 -1.788 -0.918", "O -2.081 -1.427 -1.995", "O 0.100 1.162 1.515", "O -1.070 -2.409 0.868", "O -1.449 -0.605 2.926", "H -1.621 1.656 -1.313", "H 2.049 2.439 -1.128", "H 4.143 1.023 -1.953", "H 2.518 -0.702 -2.333", "H 3.530 -0.469 -0.176", "H -1.708 -0.552 -1.685", "H -2.337 -2.092 -0.210", "H -0.868 0.040 2.449", "H -0.391 -1.840 0.448", "H -0.090 2.034 1.890", "H -0.974 -0.812 3.744", "H -1.286 -1.902 1.686"], "saddle 5": ["O 1.926 0.503 0.445", "Si 1.581 0.089 -1.073", "F 0.773 1.232 -1.904", "F 3.057 0.384 -1.759", "N 1.378 -1.515 -1.620", "Si 0.052 -2.631 -1.612", "O -0.478 -0.562 2.332", "O 0.455 0.556 2.480", "O -2.054 2.013 -0.427", "O -0.591 -0.292 -0.350", "O -1.107 2.603 2.037", "H -1.755 2.294 0.480", "H 2.209 -1.876 -2.090", "H 0.586 -3.852 -2.279", "H -0.395 -3.039 -0.257", "H -1.127 -2.191 -2.396", "H 1.272 0.508 1.261", "H 0.036 -1.325 2.647", "H -3.009 1.872 -0.346", "H -1.148 0.518 -0.464", "H -0.634 -0.501 0.616", "H -0.484 1.823 2.227", "H -0.544 3.390 2.051"], "saddle 6": ["O 0.380 0.477 1.563", "Si -1.035 -0.154 0.961", "F -1.376 -1.678 1.498", "F -1.903 0.495 2.286", "N -2.072 0.675 -0.140", "Si -3.315 1.806 0.258", "O 3.171 -0.415 -0.748", "O 2.982 0.267 0.523", "O 1.857 -2.662 -0.060", "O 1.214 0.393 -1.922", "O -0.202 -0.966 -0.475", "H 0.437 -1.689 -0.236", "H 2.453 -1.898 -0.301", "H -4.441 1.213 1.027", "H -3.868 2.311 -1.028", "H -2.820 2.977 1.028", "H -1.936 0.501 -1.133", "H 1.205 0.057 -2.830", "H 2.059 -2.863 0.866", "H 3.397 1.135 0.376", "H 2.218 0.004 -1.405", "H 1.217 0.338 1.073", "H 0.379 -0.323 -1.181"], "saddle 7": ["O 1.532 1.286 0.443", "Si 1.484 0.540 -1.000", "F 1.051 1.508 -2.233", "F 3.107 0.573 -1.321", "N 1.271 -1.136 -1.213", "Si 2.482 -2.314 -1.606", "O -1.143 3.079 1.369", "O -0.794 1.675 1.545", "O -2.281 -1.599 0.521", "O -0.760 0.509 -0.705", "O -2.687 0.209 2.646", "H -1.748 -0.994 -0.032", "H 0.328 -1.495 -1.083", "H 3.120 -2.055 -2.922", "H 3.565 -2.377 -0.591", "H 1.802 -3.632 -1.658", "H 0.677 1.491 0.940", "H -2.043 3.037 1.002", "H -2.474 -1.055 1.318", "H -1.225 0.991 -1.406", "H -0.925 1.026 0.173", "H -2.372 -0.088 3.513", "H -1.967 0.821 2.300"]}, "notes_on_the_results": {"doubts": ["By ωB97M-V, the way into intermediate 4 is within 4 kJ/mol of the highest top still to be crossed, so it's uncertain whether that minimum is reached. With it the barrier is 63 kJ/mol."]}, "run_times": ["search by a learned potential (OrbMol-v2) plus a model of solvation, 6 runs (11 to 23 atoms): 67 to 1,381 s each on 16 vCPUs (AMD EPYC, Intel Xeon).", "convergence of saddles, with the descents to their ends, by B3LYP-D4 in C-PCM water, in PySCF, 27 runs (23 atoms): 120 to 1,411 s each on 8 vCPUs (AMD EPYC, Intel Xeon).", "relaxation of the lowest candidates by B3LYP-D4 in C-PCM water, in PySCF, 11 runs (23 atoms): 34 to 393 s each on 8 vCPUs (AMD EPYC, Intel Xeon).", "vibrations by B3LYP-D4 in C-PCM water, in PySCF, 14 runs (23 atoms): 532 to 784 s each on 16 vCPUs (AMD EPYC, Intel Xeon).", "def2-TZVPD single points in PySCF, in four functionals in SMD water, and in ωB97M-V also in C-PCM and a vacuum, 26 runs (4 to 23 atoms): 22 to 869 s each on 4 vCPUs (AMD EPYC, Intel Xeon).", "relaxation of the lowest candidates by B3LYP-D4 in C-PCM water, in PySCF, 6 runs (4 to 12 atoms): 19 to 151 s each on 4 vCPUs (AMD EPYC, Intel Xeon).", "vibrations by B3LYP-D4 in C-PCM water, in PySCF, 6 runs (4 to 12 atoms): 13 to 187 s each on 4 vCPUs (AMD EPYC, Intel Xeon).", "search by a learned potential (OrbMol-v2) plus a model of solvation, with no result as it stopped with an error: 42 s on 16 vCPUs (Intel Xeon).", "search by a learned potential (OrbMol-v2) plus a model of solvation, 3 runs (4 to 8 atoms): 22 to 60 s each on 4 vCPUs (AMD EPYC, Intel Xeon)."]}